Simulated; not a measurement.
{"formula": "Zr4C2S", "space_group": "R-3m", "property": "orbital make-up of the electronic states", "method": {"name": "r²SCAN, with Löwdin's projections of the states", "program": "our DFT code", "known_error": "In our tests on 61 crystals, our DFT code and VASP agreed within 0.05 eV on a centre and 1 point on a share nine times in ten, but another choice of orbitals often changes a share by 10 to 60% of itself, and typically moves a centre by 0.1 eV, or by 0.3 for an early metal's d and 0.7 for a metal's p."}, "notes": ["Our DFT code projects the states on free atoms' orbitals, made orthogonal by Löwdin's method, and our own script averages over energy, so counts and shares are approximate.", "A shell's centre is the mean energy of the middle 80% of its filled states, over all its element's atoms, and its marks are the means around their 10% and 90% points. Its count includes its share of the bonds, so a formally empty shell has one too.", "Energies are from the Fermi level, and states are counted down to −17 eV. A shell may have gaps between its marks, so its centre is a mean and needn't be a level. Weight in a distant band can pull a mark far out, and the centre too.", "Densities of states are of both spins, and are converged to about 5%, except beside narrow peaks and in dips. Those at the Fermi level are averaged over about 0.1 eV, so beside a steep edge they take in its tail.", "The rest of the states lies in shells that aren't named, such as most elements' outer s, or in no orbital, as between the atoms. Most metals' empty p shells aren't projected on, so their neighbours' counts and shares take in part of that weight."], "caution": "The crystal's structure or ground state is in some doubt; see the notes after the results.", "values": {"filled_shells": {"Zr 4d": {"electrons_per_atom": 2.9, "centre_eV": -2.86, "lower_mark_eV": -8.2, "upper_mark_eV": -0.6}, "C 2p": {"electrons_per_atom": 3.3, "centre_eV": -3.42, "lower_mark_eV": -4.5, "upper_mark_eV": -2.5}, "S 3p": {"electrons_per_atom": 4.7, "centre_eV": -5.3, "lower_mark_eV": -6.8, "upper_mark_eV": -3.1}}, "states_at_the_fermi_level_per_eV_per_atom": 0.37, "mean_states_per_eV_per_atom_in_ranges_from_the_fermi_level": {"−1.5 to 0 eV": 0.49, "−0.3 to 0 eV": 0.24, "0 to 0.3 eV": 0.34, "0 to 1.5 eV": 0.47}, "shares_at_the_fermi_level_percent": {"Zr 4d": 79, "C 2p": 7, "S 3p": 1, "the rest": 12}, "states_at_the_fermi_level_per_eV_per_atom_of_its_element": {"Zr 4d": 0.51, "C 2p": 0.087, "S 3p": 0.036}}, "structure": {"cell": {"a": 3.397, "c": 34.382}, "sites": [["Zr", "6c", 0, 0, 0.1257], ["Zr", "6c", 0, 0, 0.2798], ["C", "6c", 0, 0, 0.4217], ["S", "3a", 0, 0, 0]], "relaxed_in": "r²SCAN", "starting_structure": "a calculated one from the Alexandria database"}, "ground_state": {"method": "r²SCAN", "program": "our DFT code", "energy_above_hull_meV_per_atom": 42, "magnetic_order": "ferromagnetic", "kind_of_order_is_decided_in_this_method": false}, "notes_on_the_results": {"notes": ["Within 1.5 eV of the Fermi level the density of states, per eV and atom and averaged over about 0.1 eV, is highest (0.80) at −0.75 eV. It stays above half of that from −1.53 to −0.43 eV, which reaches beyond those 1.5 eV. Within 1.5 eV of the Fermi level it is lowest (0.17) at −0.20 eV.", "The remaining notes are on the crystal's structure and ground state.", "The magnetic order is undecided, since a rougher run with opposed spins, which are slight within the atomic spheres, ended near or below parallel spins and wasn't followed up. DFT often gives a metal weak moments that the real one lacks, so this one's may not be real."]}, "run_times": {"this_property": ["Our DFT code, r²SCAN single point with density of states (7 atoms, 12×12×12 k-mesh, 22×22×22 k-mesh for the density of states, spin-polarised): 63 s on 16 vCPUs (AMD EPYC)."]}}